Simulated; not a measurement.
{"formula": "BeCdGe2P4", "space_group": "I-4", "property": "Seebeck coefficient against doping and temperature", "of": {"carriers": "electrons"}, "method": {"name": "Boltzmann equation at a constant relaxation time, on r²SCAN's bands with spin–orbit coupling", "program": "The DFT code and BoltzTraP2 26.3.1", "known_error": "In our only tests with gaps over 1 eV in r²SCAN, on three oxides and TiCoSb, whose gaps reach 2.2 eV, it fell short of all 14 measured coefficients, typically by a third."}, "notes": ["Each mass is that of one parabolic band with as many electrons and the same conductivity or Seebeck coefficient.", "The values without an axis are for grains of all orientations side by side.", "While one sign of carrier conducts, the coefficient depends on how the relaxation time changes with energy, and not on its length. The second set of values has scattering in proportion to the density of states, which in doped crystals missed measurements by more, nearly always falling short, and sometimes had the wrong sign.", "Doping only moves the Fermi level in the static crystal's bands, which is crude at 10²¹ per cm³. Phonon drag and polarons are left out, and whether the crystal can be so doped or so heated isn't calculated.", "The remaining notes are on the crystal's structure and ground state.", "The gap in r²SCAN is typically 20 to 30% too narrow, by our tests."], "structure": {"cell": {"a": 5.444, "c": 10.735}, "sites": [["Be", "2a", 0, 0, 0], ["Cd", "2c", 0, 0.5, 0.25], ["Ge", "2b", 0, 0, 0.5], ["Ge", "2d", 0, 0.5, 0.75], ["P", "8g", 0.2247, 0.2538, 0.8854]], "relaxed_in": "r²SCAN", "starting_structure": "a calculated one from the Open Quantum Materials Database"}, "values": {"net_doping_per_cm3": [1e+18, 1e+19, 1e+20, 1e+21], "seebeck_coefficient_microvolt_per_K": {"300 K": [-409, -224, -102, -54], "600 K": [-554, -360, -197, -109], "900 K": [-654, -461, -280, -150]}, "seebeck_coefficient_with_scattering_by_density_of_states_microvolt_per_K": {"300 K": [-334, -146, -24, 4], "600 K": [-440, -245, -81, -13], "900 K": [-518, -323, -142, -39]}, "seebeck_coefficient_by_axis_microvolt_per_K": {"a": {"300 K": [-408, -222, -100, -61], "600 K": [-554, -361, -200, -121], "900 K": [-663, -469, -289, -161]}, "c": {"300 K": [-411, -227, -108, -33], "600 K": [-552, -358, -190, -70], "900 K": [-631, -438, -252, -106]}}, "conductivity_over_relaxation_time_1e18_per_ohm_m_s": {"300 K": [0.091, 0.88, 7.1, 46], "600 K": [0.071, 0.7, 6.2, 45], "900 K": [0.057, 0.57, 5.3, 43]}, "conductivity_over_relaxation_time_by_axis_1e18_per_ohm_m_s": {"a": {"300 K": [0.1, 0.97, 7.7, 52], "600 K": [0.078, 0.77, 6.8, 52], "900 K": [0.064, 0.63, 6.0, 51]}, "c": {"300 K": [0.072, 0.69, 6.0, 35], "600 K": [0.058, 0.57, 5.1, 31], "900 K": [0.044, 0.43, 4.0, 26]}}, "undoped_seebeck_coefficient_microvolt_per_K": {"600 K": -108, "900 K": -31}, "undoped_seebeck_coefficient_with_scattering_by_density_of_states_microvolt_per_K": {"600 K": -384, "900 K": -191}, "undoped_seebeck_coefficient_by_axis_microvolt_per_K": {"a": {"600 K": -148, "900 K": -77}, "c": {"600 K": -8, "900 K": 85}}, "undoped_conductivity_over_relaxation_time_1e18_per_ohm_m_s": {"600 K": 3.9e-05, "900 K": 0.0045}, "undoped_conductivity_over_relaxation_time_by_axis_1e18_per_ohm_m_s": {"a": {"600 K": 4.2e-05, "900 K": 0.0048}, "c": {"600 K": 3.4e-05, "900 K": 0.0039}}, "undoped_carriers_of_each_sign_per_cm3": {"600 K": 300000000000000.0, "900 K": 4.1e+16}, "fermi_level_above_the_conduction_band_bottom_eV": {"300 K": [-0.05, 0.01, 0.12, 0.32], "600 K": [-0.18, -0.06, 0.08, 0.29], "900 K": [-0.35, -0.18, 0.02, 0.26]}, "conductivity_mass_in_electron_masses": {"300 K": [0.31, 0.32, 0.4, 0.61], "600 K": [0.4, 0.4, 0.45, 0.63], "900 K": [0.49, 0.5, 0.53, 0.66]}, "seebeck_mass_in_electron_masses": {"300 K": [0.52, 0.54, 0.79, 1.8], "600 K": [0.8, 0.82, 1.0, 2.0], "900 K": [1.2, 1.2, 1.3, 2.0]}, "highest_power_factor_over_relaxation_time_1e10_W_per_m_K2_s": {"300 K": 13, "600 K": 54, "900 K": 95}, "doping_at_that_power_factor_per_cm3": {"300 K": 1e+21, "600 K": 1e+21, "900 K": 1e+21}, "seebeck_coefficient_at_that_power_factor_microvolt_per_K": {"300 K": -54, "600 K": -109, "900 K": -150}, "with_a_coefficient_of_at_least_100_microvolt_per_K": {"highest_power_factor_over_relaxation_time_1e10_W_per_m_K2_s": {"300 K": 7.5}, "doping_at_that_power_factor_per_cm3": {"300 K": 1e+20}, "seebeck_coefficient_at_that_power_factor_microvolt_per_K": {"300 K": -101}}, "gap_of_these_bands_eV": 1.22}, "ground_state": {"method": "r²SCAN", "program": "dft", "energy_above_hull_meV_per_atom": 44, "magnetic_order": "none"}, "notes_on_the_results": {"notes": ["The bands have a gap of 1.22 eV, against a gap of 1.25 eV without spin–orbit coupling.", "Within 0.3 eV of their bottom, the conduction bands have minima at the zone-boundary point k = (0.5, 0.5, 0) (2 valleys), at the zone-boundary point k = (0, 0, 1) (one valley, 0.07 eV higher), at the zone-boundary point k = (0, 0, 1) (one valley, 0.19 eV higher) and at Γ (one valley, 0.28 eV higher). Here k is in the reciprocal axes of the conventional cell. Valleys with a barrier of under 15 meV between them count as one. Where two bands cross, the interpolation can make the crossing look like a valley.", "The sums count the calculated bands' states within 1.2 eV of the band edges, with BoltzTraP2's limit on the Fermi function's argument (fd._FD_XMAX) set to 60. For the second set, our script finds the mean squared velocity at each energy in bins of 0.005 meV, on up to eight randomly shifted k-meshes.", "BoltzTraP2 interpolated the bands from 446 k-points that symmetry leaves distinct, and misses further points near the edges by about 2 meV. As a check, the sums were repeated with those further points in the interpolation, with other random shifts. That changes the given tables of Seebeck coefficients and conductivities by 2% or less, with a coefficient's size taken as at least 86 μV/K and at most 500.", "The undoped values hang on the gap, and the coefficient above all on the assumption that electrons and holes have the same relaxation time. At 600 and 900 K they hold only for a perfect crystal, since a real one's defects can outnumber so few carriers. At 300 K so few carriers cross the gap that they aren't given.", "The highest power factor is sought among the dopings of 10¹⁷ to 10²¹ per cm³ that give the coefficient the carriers' own sign, and leave the Fermi level within 0.5 eV of the gap. At 300, 600 and 900 K it is still rising at one of those limits. At 300 K its coefficient is under 100 μV/K in size, so the carriers' own conduction of heat would leave a poor thermoelectric."]}, "run_times": {"this_property": ["r²SCAN+SOC single point with band energies, 4 runs (8 atoms, 75 k-points): from 7 s (bands at 20 k-points) to 36 s (bands at 245 k-points) on 16 vCPUs (AMD EPYC), summing to 81 s.", "BoltzTraP2, band interpolation and Boltzmann transport, 2 runs (8 atoms, 14 bands): 39 s (446 irreducible k-points) and 65 s (482 irreducible k-points) on 4 vCPUs (AMD EPYC).", "BoltzTraP2, band interpolation and search for valleys (8 atoms, 14 bands, 446 irreducible k-points): 19 s on 4 vCPUs (Intel Xeon).", "Together these used 30 vCPU-minutes."]}}